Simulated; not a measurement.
{"formula": "C3H6Cl4CuN2O", "space_group": "P2_1/c", "property": "refractive index and optical absorption", "method": {"name": "r²SCAN+rVV10 by independent particles, moved to HSE06's gap, without excitons, local fields, phonons or spin–orbit coupling", "program": "dft", "known_error": "We have no test on magnets, and in our tests on 54 other crystals with direct gaps over 1.2 eV, it missed the refractive index measured below the gap by 3% on average."}, "notes": ["The onsets share the error of HSE06's gap. In our tests on nine magnetic oxides of copper, HSE06's gap was always wider than the measured one, by 1.4 eV on average.", "Coordinates of k are in the reciprocal axes of the conventional cell.", "The remaining notes are on the crystal's structure and ground state.", "r²SCAN binds monovalent Cu in oxides too weakly against divalent Cu and the metal, by about 0.1 eV for each Cu atom in our test against measurement. So it makes Cu₂O unstable against CuO and Cu, though the real one is stable. r²SCAN binds monovalent Cu in halides too weakly against divalent Cu and the metal, by 0.3 to 0.5 eV for each Cu atom in our tests against measurement. So it makes the real CuCl, CuBr and CuI unstable, and halides with less Cu too stable.", "Without a U, the gap in r²SCAN+rVV10 of a compound with moments on an open d shell can be several times too narrow.", "r²SCAN+rVV10 can choose the wrong magnetic order, or give one to a crystal that really has none."], "caution": "Some of these results are doubtful; see the notes after them.", "structure": {"cell": {"a": 8.972, "b": 13.696, "c": 7.177, "beta": 98.07}, "sites": [["Cu", "4e", 0.0863, 0.239, 0.3242], ["C", "4e", 0.3024, 0.5557, 0.171], ["C", "4e", 0.4194, 0.6139, 0.1414], ["C", "4e", 0.4867, 0.5239, 0.7326], ["O", "4e", 0.0952, 0.1131, 0.8506], ["N", "4e", 0.3637, 0.0295, 0.7498], ["N", "4e", 0.4508, 0.0629, 0.2979], ["H", "4e", 0.0095, 0.081, 0.7773], ["H", "4e", 0.0902, 0.097, 0.9832], ["H", "4e", 0.1826, 0.5674, 0.1451], ["H", "4e", 0.3025, 0.0881, 0.7834], ["H", "4e", 0.3422, 0.0858, 0.3014], ["H", "4e", 0.4231, 0.6859, 0.0829], ["Cl", "4e", 0.0979, 0.0727, 0.2829], ["Cl", "4e", 0.1038, 0.741, 0.916], ["Cl", "4e", 0.2969, 0.2404, 0.5417], ["Cl", "4e", 0.364, 0.6098, 0.643]], "relaxed_in": "r²SCAN+rVV10", "starting_structure": "a measured one from the Crystallography Open Database"}, "values": {"refractive_index_at_long_wavelengths": 1.72, "electronic_permittivity": 2.98, "refractive_index_at_589_nm": 1.76, "refractive_index_at_589_nm_by_polarisation": {"at 26° from c": 1.66, "along b": 1.78, "at 34° from a": 1.84}, "birefringence_at_long_wavelengths": 0.163, "birefringence_at_589_nm": 0.18, "abbe_number": 26, "onset_of_direct_absorption_at_1_per_μm_eV": 3.15, "onset_above_band_gap_eV": 0.05, "onset_of_direct_absorption_at_10_per_μm_eV": 4.58, "direct_absorption_at_589_nm_per_μm": 0, "efficiency_of_an_ideal_solar_cell_0.5_μm_thick_by_direct_absorption_percent": 2.4}, "ground_state": {"method": "r²SCAN+rVV10", "program": "dft", "energy_above_hull_meV_per_atom": 147, "magnetic_order": "antiferromagnetic"}, "notes_on_the_results": {"notes": ["Every transition is moved up by 1.98 eV, which makes the least direct gap 3.12 eV, as in HSE06. That is also its band gap, to within 0.02 eV.", "The transition across r²SCAN+rVV10's least direct gap, at the zone-boundary point k = (0.5, 0.5, 0), is forbidden or nearly so: its Kane energy 2|p|²/m is under 0.01 eV. No transition at that point up to 3.0 eV higher has a mean Kane energy of 1 eV.", "Some polarisation reaches 1 per μm at 3.14 eV, and at 3.93 eV all of them do, a spread of 0.79 eV. The first polarisation lies perpendicular to the ab plane and the last at 36° from a, 55° apart. In between, the strongest absorption falls back to 0.23 per μm, at 3.86 eV.", "Up to 10 eV, the mean ε₂, smoothed by 0.1 eV, has 7 peaks, of which the lowest in energy and the most prominent are 0.31 at 3.3 eV, 0.90 at 4.7 eV, 2.6 at 6.7 eV and 1.5 at 8.3 eV.", "Sunlight (AM1.5G) offers 1.3 mA/cm² above the band gap of 3.11 eV, of which a film 500 nm thick on a mirror, with no reflection at its front, absorbs 0.9. With only the radiative loss of a perfect absorber with that gap, a film's efficiency would be 2.4%. That is as uncertain as the absorption near the edge.", "The shift exceeds the gap that it corrects, so the strength of the absorption near the edge is uncertain. Where that absorption is strong, the index is uncertain too, even at long wavelengths. In a magnet one shift for all transitions is crude, and those within an ion's own shell, which colour many such crystals, are missing. Local fields would lower the index and the absorption most for light polarised perpendicular to its chains."]}, "run_times": {"this_property": ["HSE06 single point with band energies (68 atoms, 12 k-points, bands at 7 k-points, spin-polarised): 3.0 min on 32 vCPUs (AMD EPYC).", "r²SCAN+rVV10 single point with independent-particle optics (68 atoms, 48 k-points, 24-point k-mesh for the optics, 353 bands, k·p interpolation between the k-points, spin-polarised): 4.5 min on 16 vCPUs (AMD EPYC).", "r²SCAN+rVV10 single point with independent-particle optics (68 atoms, 48 k-points, 1 k-point for the optics, 85 empty bands, spin-polarised): 4.9 min on 16 vCPUs (AMD EPYC).", "Together these used 4.1 vCPU-hours."]}}